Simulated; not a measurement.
{"formula": "V6Cr5Ga", "space_group": "Immm", "property": "magnetocrystalline anisotropy and orbital moments", "method": {"name": "r²SCAN with spin–orbit coupling, in the projected form, by second variation, summed by tetrahedra, without the spins' canting", "program": "dft", "known_error": "On 20 ferromagnetic metals in our tests, given their measured structures and orders, it had the measured easy direction for 16 and the anisotropy constant within a factor of two for 10, but another order can reverse its sign. r²SCAN has no unique form for spins that can tilt. On 60 random magnets with small cells, in the DFT code but with smearing, older PAW data and coarser k-meshes, the spin–orbit part in its multicollinear form, which we trust less, differed from the projected form's by a median of 21%, and had the other sign for 6."}, "notes": ["In the calculated order, spins are opposed in all of the Cr1–V1 pairs at 2.50 Å and in all of the Cr2–V1 pairs at 2.53 Å. An element's sites are numbered as they come in the structure. The real crystal's pattern can be another.", "The anisotropy is for 0 K, and includes the dipolar energy. We haven't tested the orbital moments against measurements.", "The remaining notes are on the crystal's structure and ground state.", "r²SCAN puts the magnetic metals Cr, Fe and Co too low in energy beside many of their compounds, so one that has been made can seem unstable, most of all where that element is among its competing phases.", "r²SCAN can give a metal moments that are too large, or that the real one lacks, and can choose the wrong order."], "caution": "Some of these results are doubtful; see the notes after them.", "structure": {"cell": {"a": 4.152, "b": 5.955, "c": 12.525}, "sites": [["V", "4g", 0, 0.234, 0], ["V", "8l", 0, 0.2556, 0.3299], ["Cr", "2b", 0, 0.5, 0.5], ["Cr", "4i", 0, 0, 0.1683], ["Cr", "4j", 0.5, 0, 0.3392], ["Ga", "2c", 0.5, 0.5, 0]], "relaxed_in": "r²SCAN", "starting_structure": "a calculated one from the Alexandria database"}, "values": {"anisotropy_constant_MJ_per_m3": 0.024, "anisotropy_energy_meV_per_magnetic_atom": 0.0021, "easy_axis": "c", "hard_axis": "a", "direction_is_clear_of_the_k_point_error": false, "orbital_moments_μB": {"spins along c": {"V1": -0.018, "V2": -0.017, "Cr1": -0.005, "Cr2": -0.007, "Cr3": -0.007}, "spins along b": {"V1": -0.017, "V2": -0.017, "Cr1": -0.003, "Cr2": -0.007, "Cr3": -0.007}}}, "ground_state": {"method": "r²SCAN", "program": "dft", "energy_above_hull_meV_per_atom": 64, "magnetic_order": "ferrimagnetic"}, "notes_on_the_results": {"notes": ["Spin–orbit coupling is added to the collinear state by second variation. In r²SCAN the spin moments within atomic spheres are V1 −1.02, V2 −1.12, Cr1 1.35, Cr2 1.62, Cr3 1.54 μB. The magnetic atoms are taken to be those of V1, V2, Cr1, Cr2 and Cr3.", "The easiest direction comes out as c. Spins along b cost 0.0021 meV per magnetic atom more, and along a, the hardest, 0.0026. The barrier between the first two is K = 0.0241 MJ/m³, to within about 0.0121 from the k-points and how they are summed. K is too near its error, so which direction is easier isn't settled.", "In meV per magnetic atom, the energy along b less that along c is made of −0.0001 from spin–orbit coupling in second variation with smearing, +0.0021 from removing the smearing and +0.0000 from the dipolar fields between the atoms (without a sample's shape). Half the change in each element's spin–orbit energy is V −0.0008, Cr +0.0006, Ga +0.0001. That splits what two elements cause together equally between them, and would add up to the first part if second order were exact. The shares leave out what removing the smearing adds, so they are at best a rough guide to which element causes the anisotropy.", "Orbital moments are means over a site's atoms, projected on orthogonalised (Löwdin) atomic orbitals, in second variation, and positive where parallel to the atom's spin.", "The elements' parts nearly cancel, so second variation may be far off a self-consistent result.", "The dipolar part is summed over the spin density of the run without spin–orbit coupling. It leaves out each atom's field on itself, taking an atom to be all the points that lie nearest to it. With touching spheres as the atoms, it would be −0.0001 meV per magnetic atom, in place of +0.0000.", "In its projected form, r²SCAN sees the spin density only along the direction that is being tested, so a tilt of the spins away from that direction has no exchange field. Symmetry lets the spins cant when they lie along some of these directions. The projected form leaves out the energy of that canting, which can exceed the whole anisotropy, and reverse its sign.", "The finest k-mesh has 1,944 points. The directions' energies are summed on it by tetrahedra, which have no smearing but converge more slowly with the k-mesh. The density, the spin and orbital moments and the elements' shares have a Gaussian smearing of 0.1 eV. The PAW data and the cutoff, of 528 eV, are the defaults of the DFT code."]}, "run_times": {"this_property": ["r²SCAN single point (12 atoms, 243 k-points, spin-polarised): 70 s on 4 vCPUs (Intel Xeon).", "NumPy and SciPy, dipolar sum over the spin density: 12 s on 4 vCPUs (Intel Xeon).", "r²SCAN single point with force-theorem magnetic anisotropy, continued from the converged state (12 atoms, 243 k-points, 1,944-point k-mesh for the non-self-consistent bands, spin-polarised): 11 min on 4 vCPUs (Intel Xeon).", "Together these used 51 vCPU-minutes."]}}